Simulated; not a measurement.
{"material": "P6₃/mmc VP(10-10) on Cmcm TiSi₂(010)", "family": "joints between two conductors", "design": {"substrate": "TiSi2 Cmcm", "film": "VP", "fit": 1}, "method": "One abrupt interface between two stoichiometric slabs in vacuum, at 0 K, with the film strained to the substrate. Indices are on the axes of each space group's standard setting. Each crystal was relaxed beforehand in r²SCAN+rVV10 in VASP. The learned potential PET-MAD ranked its faces and endings, and with D3 chose the arrangement, and but for magnetic metals and some other magnets set the film's thinning and inner displacements and each slab's far face, which DFT holds as they are. r²SCAN+rVV10 in our DFT code (PAW, 480 eV, dipole correction) relaxed up to 6 Å on each side of the interface, and the same atoms of each slab alone, for up to three pairs of endings. The values are those of the pair with the highest work of separation less the cost of its two cuts, which is the potential's less what the bare slabs gain in DFT.", "check_against_measurements": {"summary": "The works were compared with published values for 30 pairs. The 6 pairs of solid elements, whose values rest on estimated surface energies, were 0.27 J/m² off (root mean square), but the 24 of a metal on a carbide, nitride or boride, mostly measured as liquid drops and then raised by 28% (the median by which the solid metals' calculated surface energies exceed their liquids' measured surface tensions), were 1.3 J/m² too high on average, and their differences hardly beat predicting none (1.15 against 1.26 J/m²). The work functions of 41 faces, nearly all of elements, were 0.31 eV off, and 0.11 eV too low on average. Works between other compounds, and the distance, are unchecked. About a fifth of the library was added after this comparison: most of its magnets, ordered alloys and semimetals, every crystal of over 24 atoms, and those with Pr, Nd or a noble gas.", "properties": {"work of separation": {"bar": "missed, with an error in a change of 1.18 J/m², against a bar of 0.45 and 1.44 for predicting no change", "least_change_taken_as_resolved": "1.45 J/m²"}, "contact potential": {"bar": "missed, with an error in a change of 0.41 eV, against a bar of 0.30 and 0.82 for predicting no change", "least_change_taken_as_resolved": "0.45 eV"}}}, "warnings": ["Nothing tests how far the two crystals would react in time, or whether this interface could be grown. Other faces, endings or oxygen contents can give very different values."], "caution": "Some of these results are doubtful; see the notes after them.", "substrate": {"formula": "TiSi2", "space_group": "Cmcm", "lattice_lengths_A": [3.522, 13.501, 3.563], "face": "(010)", "cells_in_the_ending": 1, "outer_planes_before_relaxing": "Ti, Si at 0.6 Å, Si at 2.2 Å, Ti at 2.8 Å", "on_the_relaxed_bare_face": "each element's outermost atom lies at a depth of 0.0 Å for Si and 0.2 Å for Ti", "bare_work_function_eV": 3.87}, "film": {"formula": "VP", "space_group": "P6_3/mmc", "lattice_lengths_A": [3.137, 3.137, 6.195], "face": "(10-10)", "cells_in_the_ending": 1, "outer_planes_before_relaxing": "P, V₂ at 0.9 Å, P at 1.8 Å, P at 2.7 Å", "on_the_relaxed_bare_face": "each element's outermost atom lies at a depth of 0.0 Å for P and 1.0 Å for V", "note": "The lattice lengths are the unstrained crystal's, and the bare levels the strained film's.", "bare_work_function_eV": 4.85}, "fit": "5 cells of VP(10-10) on 8 of TiSi₂(010), with [1-21-3] along [100], in 100.4 Å² and 196 atoms; the film is strained by +2.2% and +1.1% in the plane and −1.4% along its normal", "values": {"work_of_separation_J_per_m2": 2.79, "shortest_distance_across_A": 2.31, "contact_potential_eV": 0.98}, "standard_errors": {}, "definitions": {"work_of_separation_J_per_m2": "The energy to part the interface into two relaxed slabs, with the film still strained.", "shortest_distance_across_A": "The shortest distance between an atom of the substrate and one of the film.", "contact_potential_eV": "The film's work function less the substrate's, on the bare faces that join."}, "search": ["the learned potential PET-MAD, with D3's dispersion, relaxed 30 placings of 3 pairs of endings, and has a work of separation of 3.06 J/m² for this one", "TiSi₂ ends, before relaxing and in one cell of its face, in Ti, Si at 0.6 Å, Si at 2.2 Å, Ti at 2.8 Å", "VP ends, before relaxing and in one cell of its face, in P, V₂ at 0.9 Å, P at 1.8 Å, P at 2.7 Å"], "other_endings": ["in the same DFT with TiSi₂ ending in Si, Ti at 0.6 Å, Si₂ at 2.6 Å, which ranks 0.22 J/m² behind: contact potential +0.61 eV and work of separation 2.41 J/m², with a bare work function of 4.24 eV for TiSi₂ and P–Si nearest across (its joined cell's furthest atom, of Si, moved 0.80 Å)", "in the same DFT with TiSi₂ ending in Si₂, Ti at 2.0 Å, Si at 2.6 Å, which ranks 0.54 J/m² behind: contact potential −0.45 eV and work of separation 2.21 J/m², with a bare work function of 5.30 eV for TiSi₂ and P–Si nearest across (its joined cell's furthest atom, of V, moved 0.39 Å)"], "bonding": "shortest distance across 2.31 Å (P–Ti, the film's atom first); contacts within 1.17 times their covalent radii and 0.7 Å of both atoms' shortest: P–Ti 12.0 per nm² at 2.31–2.86 Å, P–Si 2.0 per nm² at 2.33–2.48 Å, V–Si 8.0 per nm² at 2.58–2.79 Å, V–Ti 10.0 per nm² at 2.68–3.17 Å", "structure": {"cell_A": [[7.045, 0.0, 0.0], [0.0, 14.254, 0.0], [0.0, 0.0, 38.4]], "symbols": "Si Si Ti Si Si Ti Si Si Ti Si Si Ti Si Si Ti Si Si Ti Si Si Ti Si Si Ti Si Si Ti Si Si Ti Si Si Ti Si Si Ti Si Si Ti Si Si Ti Si Si Ti Si Si Ti Si Si Ti Si Si Ti Si Si Ti Si Si Ti Si Si Ti Si Si Ti Si Si Ti Si Si Ti Si Si Ti Si Si Ti Si Si Ti Si Si Ti Si Si Ti Si Si Ti Si Si Ti Si Si Ti P V V P P V V P P V V P P V V P P V V P P V V P P V V P P V V P P V V P P V V P P V V P P V V P P V V P P V V P P V V P P V V P P V V P P V V P P V V P P V V P P V V P P V V P P V V P P V V P P V V P", "substrate_atoms": 96, "positions_from_the_learned_potential_A": [[7.04, 0.89, 6.53], [1.76, 2.68, 6.55], [1.76, 0.89, 8.56], [7.04, 2.67, 9.05], [3.52, 0.89, 10.66], [1.76, 2.67, 11.28], [1.76, 0.89, 13.27], [0.0, 2.68, 13.29], [7.03, 0.9, 15.26], [1.82, 2.58, 16.03], [1.76, 0.89, 18.91], [3.54, 2.76, 18.1], [7.04, 4.46, 6.53], [1.76, 6.24, 6.55], [1.76, 4.46, 8.56], [7.04, 6.24, 9.05], [3.52, 4.45, 10.66], [1.76, 6.24, 11.28], [1.77, 4.44, 13.25], [0.0, 6.22, 13.25], [7.04, 4.47, 15.24], [1.81, 6.16, 15.69], [1.85, 4.53, 17.48], [3.51, 6.35, 17.99], [7.04, 8.02, 6.53], [1.76, 9.81, 6.55], [1.76, 8.02, 8.56], [7.04, 9.8, 9.05], [3.52, 8.02, 10.66], [1.76, 9.8, 11.28], [1.76, 8.02, 13.18], [7.04, 9.8, 13.25], [0.03, 8.0, 15.16], [1.71, 9.87, 15.7], [1.76, 8.02, 17.05], [3.46, 9.72, 17.77], [7.04, 11.58, 6.53], [1.76, 13.37, 6.55], [1.76, 11.58, 8.56], [7.04, 13.36, 9.05], [3.52, 11.58, 10.66], [1.76, 13.36, 11.28], [1.75, 11.6, 13.25], [7.04, 13.37, 13.28], [7.01, 11.59, 15.23], [1.71, 13.45, 16.03], [1.67, 11.51, 17.48], [3.49, 13.25, 17.88], [3.52, 0.89, 6.53], [5.28, 2.68, 6.55], [5.28, 0.89, 8.56], [3.52, 2.67, 9.05], [7.04, 0.89, 10.66], [5.28, 2.67, 11.28], [5.28, 0.89, 13.25], [3.53, 2.67, 13.28], [3.54, 0.88, 15.25], [5.27, 2.71, 15.85], [5.29, 0.89, 17.37], [0.04, 2.8, 17.87], [3.52, 4.46, 6.53], [5.28, 6.24, 6.55], [5.28, 4.46, 8.56], [3.52, 6.24, 9.05], [7.04, 4.45, 10.66], [5.28, 6.24, 11.28], [5.29, 4.46, 13.24], [3.52, 6.24, 13.25], [3.55, 4.45, 15.23], [5.23, 6.39, 15.95], [5.23, 4.53, 17.4], [0.06, 6.31, 17.76], [3.52, 8.02, 6.53], [5.28, 9.81, 6.55], [5.28, 8.02, 8.56], [3.52, 9.8, 9.05], [7.04, 8.02, 10.66], [5.28, 9.8, 11.28], [5.28, 8.02, 13.22], [3.52, 9.81, 13.25], [3.49, 8.04, 15.16], [5.34, 9.64, 15.96], [5.29, 8.02, 18.16], [0.0, 9.69, 18.0], [3.52, 11.58, 6.53], [5.28, 13.37, 6.55], [5.28, 11.58, 8.56], [3.52, 13.36, 9.05], [7.04, 11.58, 10.66], [5.28, 13.36, 11.28], [5.28, 11.58, 13.24], [3.52, 13.36, 13.29], [3.53, 11.57, 15.24], [5.3, 13.33, 15.85], [5.33, 11.51, 17.4], [7.03, 13.29, 18.1], [4.59, 6.59, 31.87], [2.59, 5.82, 30.84], [5.19, 4.51, 30.84], [0.36, 5.17, 30.21], [3.89, 5.17, 29.09], [3.16, 7.32, 28.29], [6.02, 5.87, 28.29], [1.07, 6.59, 27.42], [4.59, 6.59, 26.51], [2.48, 5.88, 25.63], [5.29, 4.46, 25.63], [0.36, 5.17, 24.75], [3.87, 5.19, 23.83], [3.19, 7.3, 22.91], [5.97, 5.88, 22.94], [1.04, 6.6, 22.07], [4.56, 6.55, 21.04], [2.37, 5.82, 20.33], [5.24, 4.39, 20.14], [0.38, 4.93, 19.58], [6.0, 9.45, 31.87], [3.99, 8.67, 30.84], [6.6, 7.36, 30.84], [1.77, 8.02, 30.21], [5.3, 8.02, 29.09], [4.57, 10.17, 28.29], [0.39, 8.72, 28.29], [2.48, 9.44, 27.42], [6.0, 9.44, 26.51], [3.89, 8.73, 25.63], [6.7, 7.31, 25.63], [1.77, 8.02, 24.75], [5.3, 8.02, 23.81], [4.62, 10.15, 22.94], [0.36, 8.74, 22.91], [2.51, 9.43, 22.07], [6.04, 9.49, 21.04], [3.9, 8.73, 20.29], [6.7, 7.31, 20.29], [1.77, 8.02, 19.34], [0.36, 12.3, 31.87], [5.4, 11.53, 30.84], [0.96, 10.21, 30.84], [3.18, 10.87, 30.21], [6.7, 10.87, 29.09], [5.97, 13.02, 28.29], [1.8, 11.57, 28.29], [3.89, 12.29, 27.42], [0.36, 12.3, 26.51], [5.29, 11.58, 25.63], [1.07, 10.16, 25.63], [3.18, 10.87, 24.75], [6.72, 10.85, 23.83], [6.03, 12.98, 23.0], [1.79, 11.58, 22.97], [3.95, 12.28, 22.08], [0.39, 12.31, 21.14], [5.34, 11.65, 20.15], [1.18, 10.21, 20.33], [3.17, 11.12, 19.58], [1.77, 0.89, 31.87], [6.81, 0.12, 30.84], [2.37, 13.06, 30.84], [4.59, 13.72, 30.21], [1.07, 13.72, 29.09], [0.34, 1.62, 28.29], [3.21, 0.17, 28.29], [5.29, 0.89, 27.42], [1.77, 0.89, 26.51], [6.7, 0.18, 25.63], [2.48, 13.01, 25.63], [4.59, 13.72, 24.75], [1.07, 13.7, 23.86], [0.35, 1.63, 23.05], [3.19, 0.16, 23.05], [5.29, 0.89, 22.28], [1.77, 0.89, 21.38], [6.76, 0.27, 20.58], [2.51, 13.12, 20.45], [4.85, 13.87, 19.61], [3.18, 3.74, 31.87], [1.18, 2.97, 30.84], [3.78, 1.66, 30.84], [6.0, 2.32, 30.21], [2.48, 2.32, 29.09], [1.75, 4.47, 28.29], [4.61, 3.02, 28.29], [6.7, 3.74, 27.42], [3.18, 3.74, 26.51], [1.07, 3.03, 25.63], [3.88, 1.6, 25.63], [6.0, 2.32, 24.75], [2.47, 2.33, 23.86], [1.75, 4.46, 22.97], [4.56, 3.06, 23.0], [6.64, 3.76, 22.08], [3.15, 3.73, 21.14], [1.04, 2.92, 20.44], [3.83, 1.51, 20.58], [5.74, 2.17, 19.61]], "relaxed_positions_A": [[7.04, 0.89, 6.53], [1.76, 2.68, 6.55], [1.76, 0.89, 8.56], [7.04, 2.67, 9.05], [3.52, 0.89, 10.66], [1.76, 2.67, 11.28], [1.76, 0.89, 13.29], [0.01, 2.68, 13.3], [7.01, 0.9, 15.26], [1.82, 2.55, 16.1], [1.77, 0.89, 18.97], [3.54, 2.76, 18.16], [7.04, 4.46, 6.53], [1.76, 6.24, 6.55], [1.76, 4.46, 8.56], [7.04, 6.24, 9.05], [3.52, 4.45, 10.66], [1.76, 6.24, 11.28], [1.77, 4.44, 13.27], [-0.0, 6.22, 13.27], [7.04, 4.46, 15.27], [1.8, 6.15, 15.74], [1.84, 4.51, 17.52], [3.49, 6.35, 18.0], [7.04, 8.02, 6.53], [1.76, 9.81, 6.55], [1.76, 8.02, 8.56], [7.04, 9.8, 9.05], [3.52, 8.02, 10.66], [1.76, 9.8, 11.28], [1.76, 8.02, 13.22], [7.04, 9.8, 13.26], [0.03, 8.0, 15.17], [1.73, 9.89, 15.74], [1.77, 8.02, 17.07], [3.44, 9.7, 17.81], [7.04, 11.58, 6.53], [1.76, 13.37, 6.55], [1.76, 11.58, 8.56], [7.04, 13.36, 9.05], [3.52, 11.58, 10.66], [1.76, 13.36, 11.28], [1.76, 11.6, 13.27], [7.05, 13.37, 13.3], [7.02, 11.59, 15.27], [1.72, 13.49, 16.1], [1.69, 11.52, 17.52], [3.51, 13.28, 17.91], [3.52, 0.89, 6.53], [5.28, 2.68, 6.55], [5.28, 0.89, 8.56], [3.52, 2.67, 9.05], [7.04, 0.89, 10.66], [5.28, 2.67, 11.28], [5.29, 0.89, 13.27], [3.52, 2.66, 13.29], [3.56, 0.88, 15.26], [5.28, 2.71, 15.92], [5.29, 0.89, 17.45], [0.03, 2.76, 17.91], [3.52, 4.46, 6.53], [5.28, 6.24, 6.55], [5.28, 4.46, 8.56], [3.52, 6.24, 9.05], [7.04, 4.45, 10.66], [5.28, 6.24, 11.28], [5.29, 4.46, 13.27], [3.53, 6.23, 13.26], [3.55, 4.45, 15.27], [5.25, 6.4, 16.01], [5.25, 4.54, 17.46], [0.09, 6.34, 17.81], [3.52, 8.02, 6.53], [5.28, 9.81, 6.55], [5.28, 8.02, 8.56], [3.52, 9.8, 9.05], [7.04, 8.02, 10.66], [5.28, 9.8, 11.28], [5.29, 8.02, 13.23], [3.53, 9.82, 13.27], [3.5, 8.04, 15.17], [5.33, 9.64, 16.01], [5.29, 8.02, 18.31], [0.04, 9.68, 18.0], [3.52, 11.58, 6.53], [5.28, 13.37, 6.55], [5.28, 11.58, 8.56], [3.52, 13.36, 9.05], [7.04, 11.58, 10.66], [5.28, 13.36, 11.28], [5.29, 11.58, 13.27], [3.52, 13.36, 13.3], [3.53, 11.58, 15.27], [5.3, 13.33, 15.92], [5.33, 11.5, 17.46], [7.03, 13.28, 18.16], [4.59, 6.59, 31.97], [2.58, 5.82, 30.94], [5.19, 4.51, 30.94], [0.36, 5.17, 30.31], [3.88, 5.17, 29.19], [3.15, 7.32, 28.39], [6.02, 5.87, 28.39], [1.07, 6.59, 27.52], [4.59, 6.59, 26.61], [2.47, 5.88, 25.73], [5.29, 4.46, 25.73], [0.36, 5.17, 24.85], [3.88, 5.18, 23.93], [3.18, 7.3, 23.0], [5.97, 5.88, 23.02], [1.04, 6.6, 22.15], [4.55, 6.55, 21.14], [2.38, 5.83, 20.38], [5.27, 4.41, 20.24], [0.38, 4.94, 19.65], [6.0, 9.45, 31.97], [3.99, 8.67, 30.94], [6.6, 7.36, 30.94], [1.77, 8.02, 30.31], [5.29, 8.02, 29.19], [4.56, 10.17, 28.39], [0.38, 8.72, 28.39], [2.47, 9.44, 27.52], [6.0, 9.44, 26.61], [3.88, 8.73, 25.73], [6.7, 7.31, 25.73], [1.77, 8.02, 24.85], [5.29, 8.02, 23.91], [4.62, 10.16, 23.02], [0.36, 8.74, 23.0], [2.5, 9.44, 22.15], [6.03, 9.48, 21.14], [3.9, 8.72, 20.36], [6.69, 7.32, 20.36], [1.77, 8.02, 19.4], [0.36, 12.3, 31.97], [5.4, 11.53, 30.94], [0.96, 10.21, 30.94], [3.18, 10.87, 30.31], [6.7, 10.87, 29.19], [5.97, 13.02, 28.39], [1.79, 11.57, 28.39], [3.88, 12.29, 27.52], [0.36, 12.3, 26.61], [5.29, 11.58, 25.73], [1.06, 10.16, 25.73], [3.18, 10.87, 24.85], [6.71, 10.86, 23.93], [6.02, 12.98, 23.08], [1.78, 11.58, 23.07], [3.93, 12.29, 22.19], [0.39, 12.31, 21.24], [5.31, 11.62, 20.24], [1.16, 10.2, 20.38], [3.16, 11.1, 19.65], [1.77, 0.89, 31.97], [6.81, 0.12, 30.94], [2.37, 13.06, 30.94], [4.59, 13.72, 30.31], [1.07, 13.72, 29.19], [0.34, 1.62, 28.39], [3.2, 0.17, 28.39], [5.29, 0.89, 27.52], [1.77, 0.89, 26.61], [6.7, 0.18, 25.73], [2.47, 13.01, 25.73], [4.59, 13.72, 24.85], [1.07, 13.7, 23.97], [0.35, 1.62, 23.13], [3.18, 0.16, 23.13], [5.29, 0.89, 22.35], [1.77, 0.89, 21.44], [6.76, 0.29, 20.61], [2.48, 13.12, 20.54], [4.81, 13.82, 19.73], [3.18, 3.74, 31.97], [1.17, 2.97, 30.94], [3.78, 1.66, 30.94], [6.0, 2.32, 30.31], [2.48, 2.32, 29.19], [1.74, 4.47, 28.39], [4.61, 3.02, 28.39], [6.7, 3.74, 27.52], [3.18, 3.74, 26.61], [1.07, 3.03, 25.73], [3.88, 1.61, 25.73], [6.0, 2.32, 24.85], [2.47, 2.34, 23.97], [1.76, 4.46, 23.07], [4.56, 3.06, 23.08], [6.65, 3.75, 22.19], [3.15, 3.73, 21.24], [1.06, 2.92, 20.53], [3.82, 1.5, 20.61], [5.77, 2.21, 19.74]], "largest_force_eV_per_A": 0.05}, "notes_on_the_results": {"warnings": ["The joined cell has rearranged, moving an atom of Si in TiSi₂ by 1.5 Å, and another search could end elsewhere."]}, "run_times": ["structure search with the learned potential PET-MAD and D3 (196 atoms): 294 s on 16 vCPUs (Intel Xeon).", "r²SCAN+rVV10 relaxation of a slab in our DFT code, 7 runs (96 to 196 atoms): 109 to 468 s each on 16 vCPUs (Intel Xeon).", "r²SCAN+rVV10 single point of a slab in our DFT code, 7 runs (96 to 196 atoms): 83 to 575 s each on 16 vCPUs (Intel Xeon)."]}